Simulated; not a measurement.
{"formula": "LaIr2Al2", "space_group": "P4/nmm", "property": "relaxed structure and formation energy", "method": {"name": "r²SCAN", "program": "our DFT code", "known_error": "On alloys and other crystals with few anions or none in our tests, it missed measured formation enthalpies by 0.05 eV per atom and volumes by 1.5% on average. Its competing phases and elements may have used one too. Put on one zero, their energies agreed within 0.13 meV per atom in nine of ten, but about one magnetic run in fifty ended in another state."}, "notes": ["A learned potential took the relaxation's first steps, and DFT finished it. No distortion of lower symmetry was looked for, except any that an order of spins or orbitals brings, so the crystal may be unstable against one.", "The values with spin–orbit coupling rest on a further run, with no atom moved. All the others leave it out. In our tests on six compounds, our DFT code and VASP differed by 0.01 eV per atom on average in the coupling's effect on the formation energy.", "The hull is built from a list of measured and predicted phases of these elements, in the same method. Most of those were relaxed by a learned potential and then loosely by DFT, which in a few left the potential's cell as it was.", "In our tests the cohesive energies of 22 transition metals missed by 0.4 eV per atom on average, and a compound carries its elements' errors in proportion.", "The states at the Fermi level are averaged over about 0.1 eV.", "A label such as Ir1 counts that element's sites, in the structure's order.", "The formation energy is relative to double hcp La, fcc Ir and fcc Al.", "Our list of phases has no other structure of this formula, so none was compared."], "structure": {"origin_choice": 2, "cell": {"a": 4.296, "c": 10.234}, "sites": [["La", "2c", 0.25, 0.25, 0.2395], ["Ir", "2a", 0.75, 0.25, 0], ["Ir", "2c", 0.25, 0.25, 0.6321], ["Al", "2b", 0.75, 0.25, 0.5], ["Al", "2c", 0.25, 0.25, 0.8811]], "relaxed_in": "r²SCAN", "before_relaxation": {"source": "a calculated one from the Open Quantum Materials Database", "space_group": "P4/nmm", "origin_choice": 2, "cell": {"a": 4.315, "c": 10.296}, "sites": [["La", "2c", 0.25, 0.25, 0.2395], ["Ir", "2a", 0.75, 0.25, 0], ["Ir", "2c", 0.25, 0.25, 0.6326], ["Al", "2b", 0.75, 0.25, 0.5], ["Al", "2c", 0.25, 0.25, 0.88]]}}, "values": {"formation_energy_eV_per_atom": -0.966, "energy_above_hull_meV_per_atom": 0, "cohesive_energy_eV_per_atom": 6.04, "band_gap_eV": 0.0, "states_at_fermi_level_per_eV_per_atom": 0.41, "unenhanced_sommerfeld_coefficient_mJ_per_K2_per_mol_of_atoms": 0.97, "density_g_per_cm3": 10.15, "volume_Å3_per_atom": 18.89, "magnetic_order": "none", "formation_energy_with_spin_orbit_eV_per_atom": -0.951, "band_gap_with_spin_orbit_eV": 0.0, "states_at_fermi_level_with_spin_orbit_per_eV_per_atom": 0.44, "dimensions_of_bonding": 3, "is_polar": false, "nearest_neighbours_Å": {"Ir–Al": 2.47, "La–Ir": 3.26}, "neighbours": {"La": "8 Ir (4 at 3.26 and 4 at 3.31 Å) and 8 Al (4 at 3.28 and 4 at 3.42 Å)", "Ir1": "4 Al at 2.47 Å, 4 Ir at 3.04 Å and 4 La at 3.26 Å [distorted cuboctahedron]", "Ir2": "5 Al (4 at 2.54 and 1 at 2.55 Å) and 4 La at 3.31 Å", "Al1": "4 Ir at 2.54 Å, 4 Al at 3.04 Å and 4 La at 3.42 Å", "Al2": "5 Ir (4 at 2.47 and 1 at 2.55 Å) and 4 La at 3.28 Å"}, "lowest_mixture_of_other_formulas": [{"formula": "LaIrAl", "space_group": "Pnma", "share_of_atoms": 0.6, "formation_energy_eV_per_atom": -0.888, "structure_is_by_analogy": true}, {"formula": "IrAl", "space_group": "Pm-3m", "share_of_atoms": 0.4, "formation_energy_eV_per_atom": -1.037, "structure_is_from": "the Materials Project"}], "energy_above_that_mixture_meV_per_atom": -18}, "notes_on_the_results": {"notes": ["The relaxed crystal is itself among the listed phases, one from OQMD.", "No lower state came from starting with parallel or opposed spins."]}, "run_times": {"relaxation_and_ground_state": ["The learned potential PET-MAD, first guess at the structure, which DFT may not use (10 atoms): 11 s on 4 vCPUs (AMD EPYC).", "Our DFT code, r²SCAN single point, 8 runs (10 atoms): from 5 s (192 k-points, light settings) to 21 s (192 k-points, spin-polarised, light settings) on 4 vCPUs (AMD EPYC), summing to 98 s.", "Our DFT code, r²SCAN single point, 4 runs (20 atoms, spin-polarised, light settings): from 12 s (98 k-points) to 17 s (96 k-points) on 16 vCPUs (AMD EPYC), summing to 58 s.", "Our DFT code, r²SCAN relaxation (10 atoms, 196 k-points, 4 steps): 23 s on 4 vCPUs (AMD EPYC).", "Our DFT code, r²SCAN single point with band energies (10 atoms, 256 k-points, bands at 126 k-points): 10 s on 16 vCPUs (AMD EPYC).", "Our DFT code, r²SCAN single point with density of states (10 atoms, 147 k-points, 1,176-point k-mesh for the density of states): 20 s on 4 vCPUs (AMD EPYC).", "Our DFT code, r²SCAN+SOC single point with density of states (10 atoms, 147 k-points, 1,176-point k-mesh for the density of states): 30 s on 16 vCPUs (AMD EPYC).", "Together these used 36 vCPU-minutes."]}}